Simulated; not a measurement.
{"formula": "CsTlNbCl6", "space_group": "C2/c", "property": "magnetic ordering temperature, exchange couplings and magnons", "method": {"name": "r²SCAN+rVV10 fit to collinear orders' energies, with a classical Monte Carlo", "program": "The DFT code and UppASD 6.0.2", "known_error": "On insulators in our tests, it came within a quarter of the measured ordering temperature for 8 of 17, and was mostly too high."}, "notes": ["These values belong to the calculated collinear order, which may well not be the real one, and another order would have others.", "The couplings are from the energies of collinear orders, with the relaxed crystal held. 13 runs were made, in cells of up to 36 atoms. The k-meshes have 60 to 135 points.", "The Curie–Weiss temperature is much rougher than an ordering temperature, and can have the wrong sign where couplings compete.", "A coupling's neighbours are the number of such pairs that an atom of its first site has, on average.", "With the same couplings, quantum spins S would have mean-field and Curie–Weiss temperatures (S + 1)/S times as large as these classical ones.", "The values leave out spin–orbit coupling.", "The remaining notes are on the crystal's structure and ground state.", "Without a U, the gap in r²SCAN+rVV10 of a compound with moments on an open d shell can be several times too narrow.", "r²SCAN+rVV10 can choose the wrong magnetic order, or give one to a crystal that really has none."], "caution": "The crystal's structure or ground state is in some doubt; see the notes after the results.", "values": {"curie_temperature_K": 3.6, "mean_field_temperature_K": 5.7, "curie_weiss_temperature_K": 5.7, "model_keeps_the_order": true, "magnon_bandwidth_meV": 5.2, "spin_wave_stiffness_meV_Å2": 15, "exchange_stiffness_pJ_per_m": 0.02, "mean_spins_with_what_they_induce_μB": {"Nb": 1.0}, "chief_couplings": [{"pair": "Nb–Nb", "distance_Å": 6.83, "neighbours": 4, "J_meV": 0.29}, {"pair": "Nb–Nb", "distance_Å": 7.38, "neighbours": 2, "J_meV": 0.01}, {"pair": "Nb–Nb", "distance_Å": 7.69, "neighbours": 2, "J_meV": 0.07}, {"pair": "Nb–Nb", "distance_Å": 8.33, "neighbours": 2, "J_meV": 0.12}, {"pair": "Nb–Nb", "distance_Å": 8.33, "neighbours": 2, "J_meV": 0.0}, {"pair": "Nb–Nb", "distance_Å": 9.9, "neighbours": 2, "J_meV": -0.04}]}, "structure": {"cell": {"a": 8.329, "b": 10.824, "c": 13.104, "beta": 95.51}, "sites": [["Cs", "4a", 0, 0, 0], ["Tl", "4e", 0, 0.2647, 0.25], ["Nb", "4e", 0, 0.657, 0.25], ["Cl", "8f", 0.1561, 0.4955, 0.342], ["Cl", "8f", 0.1731, 0.3357, 0.6137], ["Cl", "8f", 0.1743, 0.1902, 0.8426]], "relaxed_in": "r²SCAN+rVV10", "starting_structure": "a calculated one from the Alexandria database"}, "ground_state": {"method": "r²SCAN+rVV10", "program": "dft", "energy_above_hull_meV_per_atom": 93, "magnetic_order": "ferromagnetic", "kind_of_order_is_decided_in_this_method": false}, "notes_on_the_results": {"notes": ["They are fitted to E = −Σ J e·e over pairs of unit vectors, so a positive J favours parallel spins. There are 6 couplings, out to 9.9 Å, which take in those of longer bonds. The fit misses the energies by 0.00 meV per spin, where those energies span 1.3 meV per spin.", "All of one atom's couplings add up to: Nb +1.48 meV.", "In the model this order is stable against every small turn, so no spiral, canting or other order lies lower.", "The magnons are from linear spin-wave theory without anisotropy. Their stiffness is the geometric mean of three principal values that run from 2.8 to 38 meV Å².", "The remaining notes are on the crystal's structure and ground state.", "The crystal's relaxation moved far from the starting structure.", "The crystal's relaxation began in space group P-31c with 18 atoms in the primitive cell, and didn't keep that symmetry.", "The magnetic order is undecided, since the lowest states are too close to rank with confidence.", "The gap depends on the order: in r²SCAN+rVV10 and on the same k-points, another state, with opposed spins and no net moment, has a gap that is 0.05 eV wider."]}, "run_times": {"this_property": ["r²SCAN+rVV10 single point, 2 runs (18 atoms, 135 k-points, spin-polarised): 5.0 to 8.4 min each on 4 vCPUs (Intel Xeon).", "r²SCAN+rVV10 single point, 11 runs (36 atoms, spin-polarised): from 2.2 min to 15 min (both of those: 60 k-points) on 16 vCPUs (Intel Xeon), summing to 47 min.", "UppASD, classical Heisenberg Monte Carlo temperature scan with the model's ground state and spin waves (2 spins and 14 couplings per cell, supercells of some thousands of spins): 24 s on 16 vCPUs (AMD EPYC).", "Together these used 14 vCPU-hours."]}}